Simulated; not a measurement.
{"material": "amorphous SiO₂/largely crystalline HfO₂ with an oxide layer of 75% Al and 25% Ba", "family": "dipole layers between amorphous silica and largely crystalline hafnia", "design": {"dopant": "Ba", "codopant": "Al", "share": 75}, "added_cations_1e14_per_cm2": {"Al": 5.44, "Ba": 1.81}, "method": "Learned potentials made this structure. NEP89 quenched the two films, and PET-MAD relaxed them, and then, with every mass set to 25 u, melted the middle of the stack at 5000 K, held it at 3200 K for 4.5 ps, cooled it to 1400 K in 9 ps and then to 100 K, and relaxed it. r²SCAN at 500 eV (PAW, Γ point, dipole correction) then relaxed it for up to 12 steps, towards 0.12 eV/Å. Atoms tagged 0 stayed where the potentials put them, and those tagged 2 moved as one body. The undoped stacks' and crystalline oxides' values were calculated beforehand in the DFT code, with the same PAW files. A threshold shift is the vacuum step of a blank, which is the same stack with a layer of HfO₂, less this stack's.", "check_against_measurements": "This method missed its check: for six elements, differences between mean shifts were 0.32 V off, where 0.25 was allowed and predicting no change gives 0.44. That supports a large change's direction, and not its size. The other quantities are unchecked. Measured with Al alone, in other stacks: +40 mV for each 10¹⁴/cm² (Suarez-Segovia et al., IEEE Electron Device Letters), and +0.12 V for 0.56 nm of its oxide (Zheng et al., IEEE Transactions on Electron Devices, 2022). No measured shift was compared for Ba.", "limits": "There is no silicon channel, gate metal or fixed charge, and the layer was put at the interface by hand. The potentials have no explicit long-range electrostatics. PET-MAD's energies favour large dipoles more than r²SCAN's do, so it probably exaggerates differences between layers. The slab's free faces can set its gap. The melt's height is fixed by an assumed volume for each oxide, which the added thickness mostly repeats.", "note": "This is one small glass. Its step scatters from glass to glass by 0.6 to 1.2 V, depending on the layer, so only the mean of many is a prediction. A state's shares are as the DFT code divides it among the atoms, and another division would give other shares.", "zero_of_the_shifts": "The blank only adds HfO₂ to HfO₂, which should shift nothing, yet its vacuum step lies 0.26 ± 0.05 V from that of the stack with no layer, for an unknown cause. So the zero of these shifts is unsure by about that much, and those from the blank were mostly more negative than the measured ones.", "threshold_shift_of_all_cells_V": {"mean": -0.43, "standard_error": 0.08, "cells": 127, "mean_from_the_stack_with_no_layer": -0.165}, "r2SCAN": {"vacuum_step_hafnia_less_silica_eV": -1.193, "slab_gap_eV": 4.146, "highest_filled_state_shares": {"Si": 0.0, "O": 0.95, "Hf": 0.03, "Ba": 0.01, "Al": 0.01}, "lowest_empty_state_shares": {"Si": 0.0, "O": 0.39, "Hf": 0.61, "Ba": 0.0, "Al": 0.0}, "threshold_shift_V": -0.287, "largest_force_left_eV_per_angstrom": 0.044, "dopants": {"Al": {"effective_coordination_number": 4.26, "oxygen_bond_angstrom": 1.798, "share_of_its_oxygens_on_Si": 0.41, "share_of_its_oxygens_on_Hf": 0.64}, "Ba": {"effective_coordination_number": 6.21, "oxygen_bond_angstrom": 2.799, "share_of_its_oxygens_on_Si": 0.42, "share_of_its_oxygens_on_Hf": 0.67}}, "Si_O_Si_bridges": 42, "oxygens_on_one_Si": 12, "O_O_bonds": 0}, "structure_from_the_learned_potentials": {"cell_angstrom": [10.5, 10.5, 29.0], "elements": "Si O Si O O O O O O Si O O Si O O O Si O O O Si O O O Si O O O O O Si O Si Si Si Si Si Si O O O O O Si Si O O O Si O O Si O Si Si O O Si O Si O O O O Si O O O O O Si O O Hf O O O O O O O O Hf Hf O Hf O O Hf O O O O O O O O O Hf Hf Hf Hf Hf Hf Hf O Hf O O O O O Hf Hf Hf Hf O O O Hf O O O Hf O O O Hf O O O O O Hf Hf O O O O Hf O Hf O O O O O O O Ba O O O O O Al Al Al Al Al O Al Ba", "tags": "0010100110000100011111110000010100001110001101101101011001100100011011102112212211121121212121122212121112211112112122112222112222121221121212211111111111111111111", "positions_angstrom": [[4.132, 8.754, 6.162], [2.688, 8.373, 5.46], [1.8, 7.095, 12.203], [7.721, 10.191, 6.523], [0.987, 5.932, 12.917], [3.812, 10.216, 6.77], [1.936, 1.716, 6.28], [4.078, 4.292, 15.741], [5.105, 9.248, 11.532], [5.612, 3.394, 6.874], [0.353, 2.418, 8.37], [10.269, 0.332, 6.876], [8.254, 7.881, 8.697], [9.355, 2.867, 10.537], [8.756, 3.938, 8.132], [3.432, 5.638, 8.58], [9.342, 2.672, 8.963], [3.216, 0.464, 10.991], [3.468, 7.17, 12.374], [6.174, 3.314, 11.18], [4.606, 7.702, 11.272], [8.476, 5.763, 12.211], [5.481, 3.54, 13.78], [1.326, 2.138, 10.899], [0.407, 1.832, 6.832], [3.043, 1.366, 8.55], [9.001, 9.326, 8.68], [4.945, 4.82, 6.45], [0.233, 7.231, 5.781], [1.577, 6.85, 10.541], [9.237, 6.753, 6.22], [3.832, 7.721, 9.853], [8.638, 3.799, 6.505], [2.546, 6.866, 9.205], [3.883, 5.871, 7.025], [1.753, 7.31, 6.307], [10.412, 2.439, 11.695], [6.136, 2.592, 12.65], [5.55, 1.085, 9.994], [9.83, 2.774, 6.004], [2.514, 5.866, 6.13], [5.71, 3.415, 8.478], [8.229, 10.383, 14.317], [0.754, 8.709, 14.604], [7.04, 8.724, 6.304], [6.629, 4.472, 16.107], [1.353, 8.424, 13.088], [8.46, 1.379, 8.486], [5.335, 2.737, 9.913], [7.623, 2.224, 13.085], [4.424, 7.41, 7.05], [7.557, 6.968, 11.666], [5.634, 8.903, 5.5], [5.484, 3.529, 15.461], [8.746, 1.276, 13.728], [9.16, 6.843, 7.843], [8.917, 5.226, 5.792], [2.712, 1.75, 10.122], [8.024, 7.335, 10.155], [3.354, 1.25, 6.981], [6.888, 8.104, 7.825], [0.004, 3.593, 12.801], [7.098, 3.296, 6.208], [4.581, 2.198, 6.47], [8.854, 0.055, 7.636], [0.568, 10.309, 14.721], [5.22, 1.222, 12.555], [1.863, 7.658, 7.927], [7.701, 8.24, 12.619], [5.901, 6.743, 11.513], [4.813, 0.305, 11.257], [8.114, 7.74, 5.557], [9.284, 1.523, 23.486], [4.175, 10.113, 19.502], [0.691, 6.569, 18.385], [6.475, 1.52, 23.536], [9.285, 5.025, 23.483], [8.132, 8.536, 19.832], [1.545, 3.272, 21.724], [4.041, 8.521, 23.487], [2.965, 8.369, 19.89], [0.195, 1.43, 19.403], [1.95, 5.083, 17.774], [0.08, 10.27, 23.112], [7.915, 0.032, 17.796], [4.222, 3.424, 19.48], [4.036, 1.528, 23.482], [2.759, 10.048, 18.125], [7.913, 1.522, 22.013], [2.92, 5.068, 19.826], [4.077, 6.771, 21.527], [6.123, 6.719, 17.799], [9.291, 8.523, 23.486], [0.255, 4.036, 18.367], [5.398, 0.68, 18.288], [4.032, 5.025, 23.487], [6.474, 5.021, 23.537], [4.07, 3.278, 21.527], [9.804, 3.878, 16.339], [5.33, 6.772, 23.113], [6.853, 8.694, 17.55], [2.664, 5.023, 22.011], [9.502, 3.052, 19.482], [9.362, 6.945, 19.199], [4.443, 6.849, 19.346], [6.796, 3.272, 21.723], [0.082, 6.772, 23.108], [3.172, 1.158, 16.296], [5.496, 8.631, 19.228], [8.33, 5.042, 19.789], [5.998, 3.042, 18.562], [9.322, 3.271, 21.529], [6.943, 4.827, 18.092], [1.941, 1.42, 17.927], [7.912, 5.022, 22.012], [1.555, 8.413, 17.962], [9.324, 10.27, 21.529], [1.226, 5.022, 23.534], [9.31, 5.288, 14.863], [9.427, 10.225, 19.234], [1.225, 1.521, 23.54], [6.482, 8.523, 23.538], [6.799, 10.271, 21.721], [5.325, 3.272, 23.11], [8.807, 5.54, 17.303], [5.421, 9.444, 16.327], [6.8, 6.773, 21.726], [5.332, 10.27, 23.111], [1.549, 10.272, 21.724], [4.075, 10.269, 21.53], [0.17, 8.66, 19.486], [9.325, 6.773, 21.526], [9.3, 2.005, 15.104], [2.668, 8.523, 22.013], [2.661, 1.522, 22.013], [3.16, 1.526, 19.856], [5.446, 5.12, 19.602], [1.551, 6.774, 21.719], [1.131, 4.696, 16.022], [0.076, 3.271, 23.113], [8.034, 1.493, 19.884], [7.917, 8.522, 22.014], [1.232, 8.52, 23.536], [3.204, 6.807, 17.71], [8.846, 7.941, 17.466], [2.886, 3.259, 17.999], [0.216, 10.242, 17.456], [1.605, 8.16, 15.891], [3.759, 2.991, 10.325], [2.383, 2.858, 14.44], [0.656, 2.158, 16.554], [9.748, 7.986, 14.747], [7.328, 7.714, 15.474], [5.748, 1.977, 15.895], [8.382, 2.914, 17.764], [4.826, 0.612, 16.523], [8.14, 8.675, 14.194], [10.304, 0.707, 15.984], [7.041, 1.587, 18.29], [8.842, 6.783, 15.945], [9.877, 1.143, 12.532], [9.872, 5.232, 13.146], [4.624, 6.896, 15.323]]}, "structure_after_r2SCAN": {"cell_angstrom": [10.5, 10.5, 29.0], "elements": "Si O Si O O O O O O Si O O Si O O O Si O O O Si O O O Si O O O O O Si O Si Si Si Si Si Si O O O O O Si Si O O O Si O O Si O Si Si O O Si O Si O O O O Si O O O O O Si O O Hf O O O O O O O O Hf Hf O Hf O O Hf O O O O O O O O O Hf Hf Hf Hf Hf Hf Hf O Hf O O O O O Hf Hf Hf Hf O O O Hf O O O Hf O O O Hf O O O O O Hf Hf O O O O Hf O Hf O O O O O O O Ba O O O O O Al Al Al Al Al O Al Ba", "tags": "0010100110000100011111110000010100001110001101101101011001100100011011102112212211121121212121122212121112211112112122112222112222121221121212211111111111111111111", "positions_angstrom": [[4.132, 8.754, 6.162], [2.688, 8.373, 5.46], [1.906, 7.05, 12.108], [7.721, 10.191, 6.523], [1.103, 5.912, 12.847], [3.812, 10.216, 6.77], [1.936, 1.716, 6.28], [4.342, 4.33, 15.739], [5.189, 9.194, 11.473], [5.612, 3.394, 6.874], [0.353, 2.418, 8.37], [10.269, 0.332, 6.876], [8.254, 7.881, 8.697], [9.396, 2.902, 10.524], [8.756, 3.938, 8.132], [3.432, 5.638, 8.58], [9.342, 2.672, 8.963], [3.306, 0.443, 11.002], [3.566, 7.065, 12.29], [6.285, 3.271, 11.116], [4.67, 7.654, 11.198], [8.55, 5.678, 12.109], [5.525, 3.551, 13.659], [1.382, 2.088, 10.841], [0.407, 1.832, 6.832], [3.043, 1.366, 8.55], [9.001, 9.326, 8.68], [4.945, 4.82, 6.45], [0.233, 7.231, 5.781], [1.583, 6.791, 10.493], [9.237, 6.753, 6.22], [3.836, 7.739, 9.818], [8.638, 3.799, 6.505], [2.546, 6.866, 9.205], [3.883, 5.871, 7.025], [1.753, 7.31, 6.307], [10.48, 2.4, 11.624], [6.253, 2.572, 12.59], [5.598, 1.048, 9.933], [9.83, 2.774, 6.004], [2.514, 5.866, 6.13], [5.71, 3.415, 8.478], [8.293, 10.358, 14.138], [0.974, 8.722, 14.341], [7.04, 8.724, 6.304], [6.918, 4.513, 15.854], [1.494, 8.462, 12.804], [8.46, 1.379, 8.486], [5.39, 2.7, 9.894], [7.738, 2.285, 13.072], [4.424, 7.41, 7.05], [7.598, 6.873, 11.608], [5.634, 8.903, 5.5], [5.726, 3.556, 15.341], [8.844, 1.258, 13.634], [9.16, 6.843, 7.843], [8.917, 5.226, 5.792], [2.78, 1.714, 10.122], [8.066, 7.301, 10.13], [3.354, 1.25, 6.981], [6.888, 8.104, 7.825], [0.145, 3.543, 12.728], [7.098, 3.296, 6.208], [4.581, 2.198, 6.47], [8.854, 0.055, 7.636], [0.746, 10.307, 14.447], [5.374, 1.174, 12.504], [1.863, 7.658, 7.927], [7.697, 8.137, 12.567], [5.946, 6.658, 11.417], [4.909, 0.26, 11.218], [8.114, 7.74, 5.557], [9.794, 1.468, 23.125], [4.632, 10.063, 19.145], [1.167, 6.508, 17.97], [6.985, 1.466, 23.175], [9.795, 4.971, 23.123], [8.615, 8.503, 19.481], [2.055, 3.217, 21.364], [4.55, 8.467, 23.126], [3.439, 8.326, 19.538], [0.668, 1.393, 19.066], [2.462, 5.021, 17.323], [0.589, 10.215, 22.752], [8.432, 0.031, 17.41], [4.648, 3.37, 19.133], [4.545, 1.473, 23.121], [3.25, 9.983, 17.729], [8.422, 1.468, 21.652], [3.398, 5.049, 19.436], [4.586, 6.716, 21.166], [6.566, 6.696, 17.556], [9.801, 8.469, 23.126], [0.706, 4.025, 18.011], [5.911, 0.588, 17.946], [4.542, 4.971, 23.127], [6.984, 4.966, 23.176], [4.58, 3.224, 21.166], [10.205, 3.857, 16.06], [5.839, 6.717, 22.752], [7.288, 8.688, 17.285], [3.174, 4.969, 21.65], [9.986, 3.017, 19.136], [9.866, 6.879, 18.849], [4.902, 6.796, 18.993], [7.305, 3.218, 21.362], [0.592, 6.718, 22.748], [3.601, 1.143, 15.931], [5.963, 8.592, 18.944], [8.797, 4.976, 19.484], [6.434, 2.974, 18.26], [9.831, 3.216, 21.168], [7.366, 4.791, 17.834], [2.364, 1.334, 17.57], [8.422, 4.968, 21.652], [2.018, 8.354, 17.612], [9.834, 10.216, 21.168], [1.735, 4.968, 23.173], [9.548, 5.27, 14.679], [9.91, 10.162, 18.905], [1.735, 1.466, 23.179], [6.991, 8.469, 23.178], [7.308, 10.217, 21.36], [5.834, 3.218, 22.75], [9.218, 5.535, 17.074], [5.834, 9.403, 16.016], [7.31, 6.719, 21.365], [5.842, 10.216, 22.75], [2.058, 10.218, 21.364], [4.585, 10.214, 21.169], [0.66, 8.588, 19.151], [9.835, 6.719, 21.166], [9.509, 1.938, 14.969], [3.177, 8.469, 21.652], [3.171, 1.468, 21.653], [3.647, 1.449, 19.503], [5.892, 5.055, 19.298], [2.061, 6.719, 21.358], [1.508, 4.662, 15.634], [0.585, 3.216, 22.752], [8.518, 1.436, 19.526], [8.427, 8.468, 21.653], [1.742, 8.466, 23.175], [3.659, 6.81, 17.331], [9.309, 7.941, 17.169], [3.231, 3.165, 17.73], [0.695, 10.208, 17.16], [1.91, 8.152, 15.543], [3.828, 2.951, 10.355], [2.718, 2.848, 14.119], [1.053, 2.118, 16.213], [9.986, 7.98, 14.471], [7.657, 7.659, 15.325], [6.122, 2.008, 15.672], [8.805, 2.914, 17.456], [5.245, 0.567, 16.2], [8.352, 8.659, 14.032], [10.604, 0.695, 15.771], [7.512, 1.551, 17.944], [9.199, 6.764, 15.718], [9.903, 1.096, 12.386], [10.005, 5.188, 12.977], [5.089, 6.927, 15.022]]}, "run_times": ["melt and quench of 2 cells with the learned potential PET-MAD, 64 runs (163 atoms): 2,420 to 5,878 s each on 4 vCPUs (AMD EPYC, Intel Xeon).", "r²SCAN relaxation, 127 runs (163 atoms): 106 to 1,000 s each on 16 vCPUs (AMD EPYC, Intel Xeon).", "HSE06 single point, 4 runs (163 atoms): 404 to 1,352 s each on 16 vCPUs (AMD EPYC, Intel Xeon)."]}